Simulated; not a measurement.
{"formula": "CrIrPd2", "space_group": "P4/mmm", "property": "plasma frequency and Fermi velocity", "method": {"name": "r²SCAN", "program": "The DFT code and BoltzTraP2 26.3.1", "known_error": "In our tests on 28 metals, its plasma frequencies missed the measured ones by 13% in the median and were mostly too high, most of all in the magnets Fe and FeSn, at 1.7 and 2.6 times the measured."}, "notes": ["BoltzTraP2 interpolated the bands from 1063 irreducible k-points. The sums over the Fermi surface are at 300 K, without spin–orbit coupling. The plasma frequency is Drude's, unscreened. All electrons are taken to have one mean free path λ, which isn't calculated. Correlations that make electrons heavier are left out.", "These are the figures of the magnetic order that is given, and can change much with that order.", "The remaining notes are on the crystal's structure and ground state.", "r²SCAN puts the magnetic metals Cr, Fe and Co too low in energy beside many of their compounds, so one that has been made can seem unstable, most of all where that element is among its competing phases.", "r²SCAN can give a metal moments that are too large, or that the real one lacks, and can choose the wrong order."], "values": {"plasma_frequency_eV": 5.43, "rms_fermi_velocity_1e5_m_per_s": 3.9, "resistivity_times_mean_free_path_1e-16_ohm_m2": 6.93, "lowest_plasma_frequency_eV": 5.28, "highest_plasma_frequency_eV": 5.73, "resistivity_times_mean_free_path_along_best_axis_1e-16_ohm_m2": 6.22, "resistivity_times_mean_free_path_along_worst_axis_1e-16_ohm_m2": 7.35}, "structure": {"cell": {"a": 3.848, "c": 3.887}, "sites": [["Cr", "1a", 0, 0, 0], ["Ir", "1c", 0.5, 0.5, 0], ["Pd", "2e", 0, 0.5, 0.5]], "relaxed_in": "r²SCAN", "starting_structure": "a guess, made by putting other elements into a known structure and scaling its cell"}, "ground_state": {"method": "r²SCAN", "program": "dft", "energy_above_hull_meV_per_atom": 152, "magnetic_order": "antiferromagnetic"}, "notes_on_the_results": {"notes": ["The plasma frequency is 5.28 eV in the ab plane and 5.73 along c, with a root mean square of 5.43. On their own k-mesh, these sums have 1.07 states per eV and atom at the Fermi level.", "The resistivity times λ is 7.35 × 10⁻¹⁶ Ω m² in the ab plane and 6.22 along c, with a harmonic mean of 6.93."]}, "run_times": {"this_property": ["r²SCAN single point with band energies, 8 runs (8 atoms, 9×9×9 k-mesh, spin-polarised): from 11 s (bands at 66 k-points) to 28 s (bands at 320 k-points) on 16 vCPUs (AMD EPYC), summing to 2.8 min.", "BoltzTraP2, band interpolation and Boltzmann transport, 4 runs (8 atoms, 30 bands): from 16 s (66 irreducible k-points) to 34 s (1,063 irreducible k-points) on 4 vCPUs (AMD EPYC), summing to 87 s.", "Together these used 51 vCPU-minutes."]}}